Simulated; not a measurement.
{"formula": "Zr2VFe3", "space_group": "R-3m", "property": "magnetic moments under pressure", "method": {"name": "r²SCAN, from cells of slightly less and more volume with the shape and atoms relaxed, at 0 K", "program": "dft", "known_error": "In our tests of r²SCAN on three strongly magnetic metals, the net moment's fall with pressure was within 12% of the measured one in two of them, but three times too small in YFe₂, and in 29 crystals whose d ln m/d ln V was 1 or more, another meta-GGA found no magnetic order in half, and typically differed by a factor of two in the rest."}, "notes": ["The remaining notes are on the crystal's structure and ground state.", "r²SCAN puts the magnetic metals Cr, Fe and Co too low in energy beside many of their compounds, so one that has been made can seem unstable, most of all where that element is among its competing phases.", "r²SCAN can give a metal moments that are too large, or that the real one lacks, and can choose the wrong order."], "values": {"log_moment_slope_with_log_volume": 1.79, "hydrostatic_bulk_modulus_GPa": 121}, "structure": {"cell": {"a": 5.097, "c": 12.295}, "sites": [["Zr", "6c", 0, 0, 0.3753], ["V", "3a", 0, 0, 0], ["Fe", "9d", 0.5, 0, 0.5]], "relaxed_in": "r²SCAN", "starting_structure": "a guess, made by putting other elements into another crystal's structure, and relaxing or resizing it with learned potentials"}, "ground_state": {"method": "r²SCAN", "program": "dft", "energy_above_hull_meV_per_atom": 5, "magnetic_order": "ferrimagnetic"}, "notes_on_the_results": {"notes": ["With 2% less and more volume (steps of 0.02 in ln V), and the shape and atoms relaxed, in the same magnetic order, the pressure changes by +2.50 and −2.34 GPa, which is a bulk modulus of 121 GPa. Each 1% of volume changes a by 0.31% and c by 0.39%.", "The integral of the spin density's size, which is 1.81 μB per atom, changes by −3.72% when squeezed and by +3.43% when stretched, so d ln m/d ln V is 1.79. The net moment changes by −0.076 and +0.067 μB per formula unit."]}, "run_times": {"this_property": ["r²SCAN relaxation in a fixed cell, 5 runs (6 atoms, 1,024 k-points, spin-polarised): from 11 s (1 step) to 22 s (3 steps) on 16 vCPUs (AMD EPYC), summing to 75 s."]}}